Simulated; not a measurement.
{"formula": "Y2IrPd", "space_group": "P4/mmm", "property": "relaxed structure and formation energy", "method": {"name": "r²SCAN", "program": "our DFT code", "known_error": "On alloys and other crystals with few anions or none in our tests, it missed measured formation enthalpies by 0.05 eV per atom and volumes by 1.5% on average. Its competing phases and elements may have used any of our builds. Put on one zero, their energies agreed within 0.13 meV per atom in nine of ten, but about one magnetic run in fifty ended in another state."}, "notes": ["A learned potential took the relaxation's first steps, and DFT finished it. No distortion of lower symmetry was looked for, except any that an order of spins or orbitals brings, so the crystal may be unstable against one.", "The values with spin–orbit coupling rest on a further run, with no atom moved. All the others leave it out. In our tests on six compounds, our DFT code and VASP differed by 0.01 eV per atom on average in the coupling's effect on the formation energy.", "The hull is built from a list of measured and predicted phases of these elements, in the same method. Most of those were relaxed by a learned potential and then loosely by DFT, which in a few left the potential's cell as it was.", "In our tests the cohesive energies of 22 transition metals missed by 0.4 eV per atom on average, and a compound carries its elements' errors in proportion.", "The states at the Fermi level are averaged over about 0.1 eV.", "The formation energy is relative to hcp Y (ferromagnetic in r²SCAN, unlike the real metal; the moments lower that metal by about 40 meV per Y atom), fcc Ir and fcc Pd (ferromagnetic in r²SCAN, unlike the real metal; the moments lower that metal by about 10 meV per Pd atom)."], "structure": {"cell": {"a": 4.902, "c": 3.423}, "sites": [["Y", "2e", 0, 0.5, 0.5], ["Ir", "1a", 0, 0, 0], ["Pd", "1c", 0.5, 0.5, 0]], "relaxed_in": "r²SCAN", "before_relaxation": {"source": "a calculated one from the Open Quantum Materials Database", "space_group": "P4/mmm", "cell": {"a": 4.913, "c": 3.456}, "sites": [["Y", "2e", 0, 0.5, 0.5], ["Ir", "1a", 0, 0, 0], ["Pd", "1c", 0.5, 0.5, 0]]}}, "values": {"formation_energy_eV_per_atom": -0.903, "energy_above_hull_meV_per_atom": 21, "cohesive_energy_eV_per_atom": 5.77, "band_gap_eV": 0.0, "states_at_fermi_level_per_eV_per_atom": 0.43, "unenhanced_sommerfeld_coefficient_mJ_per_K2_per_mol_of_atoms": 1.01, "density_g_per_cm3": 9.62, "volume_Å3_per_atom": 20.56, "magnetic_order": "none", "formation_energy_with_spin_orbit_eV_per_atom": -0.888, "band_gap_with_spin_orbit_eV": 0.0, "states_at_fermi_level_with_spin_orbit_per_eV_per_atom": 0.43, "dimensions_of_bonding": 3, "is_polar": false, "nearest_neighbours_Å": {"Y–Ir": 2.99, "Y–Pd": 2.99}, "neighbours": {"Y": "4 Ir at 2.99 Å, 4 Pd at 2.99 Å and 6 Y (2 at 3.42 and 4 at 3.47 Å)", "Ir": "8 Y at 2.99 Å, 2 Ir at 3.42 Å and 4 Pd at 3.47 Å", "Pd": "8 Y at 2.99 Å, 2 Pd at 3.42 Å and 4 Ir at 3.47 Å"}, "lowest_mixture_of_other_formulas": [{"formula": "Y3Ir2Pd", "space_group": "Cmmm", "share_of_atoms": 0.75, "formation_energy_eV_per_atom": -0.896, "structure_is_from": "Alexandria"}, {"formula": "YPd", "space_group": "Cmcm", "share_of_atoms": 0.25, "formation_energy_eV_per_atom": -0.921, "structure_is_from": "the Materials Project"}], "energy_above_that_mixture_meV_per_atom": -1}, "notes_on_the_results": {"notes": ["The crystal lies 21 meV per atom above another structure of this formula, one from the Materials Project in space group Fm-3m. That structure has a formation energy of −0.924 eV per atom and 20.6 Å³ per atom, and is listed with 4 atoms in its primitive cell. On its own mesh of k-points, that structure's gap is zero in r²SCAN.", "No lower state came from starting with parallel or opposed spins."]}, "run_times": {"relaxation_and_ground_state": ["The learned potential PET-MAD, first guess at the structure, which DFT may not use (4 atoms): 15 s on 4 vCPUs (AMD EPYC).", "Our DFT code, r²SCAN single point, 10 runs: from 6 s (4 atoms, 350 k-points, light settings) to 27 s (8 atoms, 192 k-points, spin-polarised, light settings) on 4 vCPUs (Intel Xeon), summing to 2.3 min.", "Our DFT code, r²SCAN relaxation (4 atoms, 448 k-points, 4 steps): 11 s on 4 vCPUs (Intel Xeon).", "Our DFT code, r²SCAN relaxation (4 atoms, 2,560 k-points, 6 steps): 8 s on 16 vCPUs (AMD EPYC).", "Our DFT code, r²SCAN single point with band energies (4 atoms, 512 k-points, bands at 250 k-points): 19 s on 4 vCPUs (Intel Xeon).", "Our DFT code, r²SCAN single point with density of states (4 atoms, 1,728 k-points): 24 s on 4 vCPUs (Intel Xeon).", "Our DFT code, r²SCAN+SOC single point with density of states (4 atoms, 1,728 k-points): 14 s on 16 vCPUs (Intel Xeon).", "Together these used 20 vCPU-minutes."]}}